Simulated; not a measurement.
{"formula": "Rb3CaGe2Cl9", "space_group": "P-3m1", "property": "spin–orbit splittings at the band edges", "method": {"name": "r²SCAN with spin–orbit coupling", "program": "dft", "known_error": "In our tests on 11 semiconductors with no atom heavier than tellurium, r²SCAN's split-off energies were typically 5% under the measured ones (in Carrier and Wei, arXiv:cond-mat/0403409), while its gaps are usually too narrow, and its spin splittings have had only one test against measurement (Sakano et al., arXiv:1205.3005)."}, "notes": ["The bands, and so the gap, were made self-consistent with spin–orbit coupling, with no atom moved.", "The crystal has an inversion, which with time reversal keeps every level twofold, so no band's spins are split.", "The remaining notes are on the crystal's structure and ground state.", "The gap of a halide in r²SCAN+rVV10 is typically 25 to 35% too narrow, by our tests."], "structure": {"cell": {"a": 7.425, "c": 9.098}, "sites": [["Rb", "1a", 0, 0, 0], ["Rb", "2d", "1/3", "2/3", 0.33], ["Ca", "1b", 0, 0, 0.5], ["Ge", "2d", "1/3", "2/3", 0.8378], ["Cl", "3e", 0.5, 0, 0], ["Cl", "6i", 0.1688, 0.8312, 0.6698]], "relaxed_in": "r²SCAN+rVV10", "starting_structure": "a calculated one from the Alexandria database"}, "values": {"r²SCAN_gap_without_the_coupling_eV": 2.76, "r²SCAN_gap_with_the_coupling_eV": 2.72, "valence_top_at": "Γ", "conduction_bottom_at": "Γ", "valence_spin_splitting_meV": 0, "valence_spin_splitting_coefficient_α_eV_Å": 0, "conduction_split_off_energy_eV": 0.19, "conduction_spin_splitting_meV": 0, "conduction_spin_splitting_coefficient_α_eV_Å": 0}, "ground_state": {"method": "r²SCAN+rVV10", "program": "dft", "energy_above_hull_meV_per_atom": 55, "magnetic_order": "none"}, "notes_on_the_results": {"notes": ["Without the coupling, the conduction edge at Γ has three levels within 203 meV. With it, the second pair of levels there lies 224 meV higher than the first, and the third 311 meV higher. That fits one threefold level which the crystal field has split, with a split-off energy of 189 meV, though the levels' orbitals weren't examined.", "Without the coupling, the valence edge isn't a threefold level that lies clear of the other bands, so it gets no split-off energy."]}, "run_times": {"this_property": ["r²SCAN single point, 2 runs (15 atoms): 13 s (18 k-points) and 16 s (100 k-points) on 4 vCPUs (Intel Xeon).", "r²SCAN single point with band energies, 2 runs (15 atoms, 18 k-points): 12 s (bands at 3 k-points) and 24 s (bands at 24 k-points) on 4 vCPUs (Intel Xeon).", "r²SCAN+SOC single point with band energies (15 atoms, 18 k-points, with a search for the band edges over many further k-points): 19 s on 16 vCPUs (Intel Xeon).", "Together these used 9.4 vCPU-minutes."]}}